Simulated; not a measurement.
{"formula": "Ge8Se7S", "space_group": "P-1", "property": "electronic permittivity and Born charges", "method": {"name": "HSE06 perturbation theory, with the ions held, on the structure from r²SCAN+rVV10", "program": "dft", "known_error": "In our tests of HSE06 on 19 crystals without moments, the electronic permittivity was typically 2% from the measured one, and at worst 35% too low."}, "notes": ["The structure's stability wasn't tested in HSE06."], "caution": "Some of these results are doubtful; see the notes after them.", "structure": {"cell": {"a": 8.805, "b": 8.805, "c": 11.539, "alpha": 73.81, "beta": 73.65, "gamma": 62.17}, "sites": [["Ge", "2i", 0.088, 0.2162, 0.1227], ["Ge", "2i", 0.0898, 0.4721, 0.6256], ["Ge", "2i", 0.1533, 0.0244, 0.8768], ["Ge", "2i", 0.1587, 0.7781, 0.3762], ["Ge", "2i", 0.3332, 0.7267, 0.6297], ["Ge", "2i", 0.3495, 0.4641, 0.1214], ["Ge", "2i", 0.4004, 0.2845, 0.8785], ["Ge", "2i", 0.409, 0.0274, 0.3754], ["Se", "2i", 0.0305, 0.5211, 0.1459], ["Se", "2i", 0.1023, 0.0964, 0.3512], ["Se", "2i", 0.1471, 0.1537, 0.6481], ["Se", "2i", 0.2808, 0.7701, 0.1469], ["Se", "2i", 0.358, 0.3437, 0.3496], ["Se", "2i", 0.3936, 0.4076, 0.6505], ["Se", "2i", 0.4698, 0.9778, 0.8529], ["S", "2i", 0.2156, 0.7361, 0.8467]], "relaxed_in": "r²SCAN+rVV10", "starting_structure": "an ordered model of a disordered alloy, made by putting other elements into a structure from the Materials Project or the Crystallography Open Database and relaxing it with the learned potential PET-OMat"}, "values": {"electronic_permittivity": null, "refractive_index": null, "principal_refractive_indices": null, "birefringence": null, "reflectance_below_the_gap": null, "electronic_polarisability_Å3_per_formula_unit": null, "electronic_permittivity_tensor": null, "born_charges_e": null}, "ground_state": {"method": "r²SCAN+rVV10", "program": "dft", "energy_above_hull_meV_per_atom": 30, "magnetic_order": "none"}, "notes_on_the_results": {"notes": ["The numbers that follow are only as calculated, and are too unsure to count as results. The response to a field didn't converge with the k-points of our usual mesh, and no finer one was run.", "Electronic permittivity ε∞, with the ions held: principal values of 10.60, 10.92 and 12.05, with a mean of 11.19. Well below the gap and above the vibrations, the mean gives a refractive index of 3.346, and the birefringence is 0.216. Light that passes straight through the layers has indices of 3.296 and 3.472, which differ by 0.176.", "Born charges in e, as means over directions, with their range over an element's sites: Ge +2.61 to +2.79, Se −2.74 to −2.65, S −2.83.", "Where the gap without exact exchange is narrow or closed, as it is here, HSE06's electronic permittivity can be far off.", "The remaining notes are on the crystal's structure and ground state.", "At its size, the gap in r²SCAN+rVV10 is typically 20 to 40% too narrow, by our tests, and can be under half the real one."]}, "run_times": {"this_property": ["HSE06 single point (32 atoms, 12 k-points): 73 s on 16 vCPUs (AMD EPYC).", "HSE06 DFPT permittivity and Born charges with their ground state (32 atoms, 12 k-points): 58 min on 32 vCPUs (AMD EPYC).", "Together these used 31 vCPU-hours."]}}